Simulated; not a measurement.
{"formula": "Rh2ZrIn", "space_group": "I4/mmm", "property": "relaxed structure and formation energy", "method": {"name": "r²SCAN", "program": "dft", "known_error": "On alloys and other crystals with few anions or none in our tests, it missed measured formation enthalpies by 0.05 eV per atom and volumes by 1.5% on average. Its competing phases and elements may have used one too. Put on one zero, their energies agreed within 0.13 meV per atom in nine of ten, but about one magnetic run in fifty ended in another state."}, "notes": ["A learned potential took the relaxation's first steps, and DFT finished it. No distortion of lower symmetry was looked for, except any that an order of spins or orbitals brings, so the crystal may be unstable against one.", "The hull is built from a list of measured and predicted phases of these elements, in the same method. Most of those were relaxed by a learned potential and then loosely by DFT, which in a few left the potential's cell as it was.", "In our tests the cohesive energies of 22 transition metals missed by 0.4 eV per atom on average, and a compound carries its elements' errors in proportion.", "The states at the Fermi level are averaged over about 0.1 eV.", "The formation energy is relative to fcc Rh, ω-Zr (lower in r²SCAN than its usual form) and tetragonal In."], "values": {"formation_energy_eV_per_atom": -0.85, "energy_above_hull_meV_per_atom": 0, "cohesive_energy_eV_per_atom": 5.59, "band_gap_eV": 0.0, "states_at_fermi_level_per_eV_per_atom": 0.3, "unenhanced_sommerfeld_coefficient_mJ_per_K2_per_mol_of_atoms": 0.7, "density_g_per_cm3": 10.14, "volume_Å3_per_atom": 16.87, "magnetic_order": "none", "dimensions_of_bonding": 3, "is_polar": false, "nearest_neighbours_Å": {"Rh–In": 2.81, "Rh–Zr": 2.81}, "neighbours": {"Rh": "4 Zr at 2.81 Å, 4 In at 2.81 Å and 4 Rh at 3.09 Å", "Zr": "8 Rh at 2.81 Å and 4 In at 3.09 Å", "In": "8 Rh at 2.81 Å and 4 Zr at 3.09 Å"}, "lowest_mixture_of_other_formulas": [{"formula": "Zr2Rh5In", "space_group": "Pbam", "share_of_atoms": 0.444, "formation_energy_eV_per_atom": -0.825, "structure_is_from": "Alexandria"}, {"formula": "ZrRhIn", "space_group": "P-62m", "share_of_atoms": 0.333, "formation_energy_eV_per_atom": -0.719, "structure_is_by_analogy": true}, {"formula": "ZrRh4In3", "space_group": "I4/mmm", "share_of_atoms": 0.222, "formation_energy_eV_per_atom": -0.675, "structure_is_from": "Alexandria"}], "energy_above_that_mixture_meV_per_atom": -94}, "structure": {"cell": {"a": 4.37, "c": 7.066}, "sites": [["Rh", "4d", 0, 0.5, 0.25], ["Zr", "2a", 0, 0, 0], ["In", "2b", 0, 0, 0.5]], "relaxed_in": "r²SCAN", "before_relaxation": {"source": "a calculated one from the Open Quantum Materials Database", "space_group": "I4/mmm", "cell": {"a": 4.403, "c": 7.111}, "sites": [["Rh", "4d", 0, 0.5, 0.25], ["Zr", "2a", 0, 0, 0], ["In", "2b", 0, 0, 0.5]]}}, "notes_on_the_results": {"notes": ["Another structure of this formula, one from the Materials Project in space group Fm-3m, lies 25 meV per atom above the crystal.", "The relaxed crystal is itself among the listed phases, one from OQMD.", "No lower state came from starting with parallel spins."]}, "run_times": {"relaxation_and_ground_state": ["The learned potential PET-MAD, first guess at the structure, which DFT may not use (4 atoms): 9 s on 4 vCPUs (Intel Xeon).", "r²SCAN single point, 4 runs (4 atoms): from 6 s (128 k-points, spin-polarised) to 9 s (8×8×8 k-mesh, spin-polarised, light settings) on 4 vCPUs (AMD EPYC), summing to 29 s.", "r²SCAN relaxation (4 atoms, 600 k-points, 5 steps): 9 s on 4 vCPUs (AMD EPYC).", "r²SCAN relaxation (4 atoms, 15×15×15 k-mesh, 5 steps): 9 s on 16 vCPUs (AMD EPYC).", "r²SCAN single point with band energies (4 atoms, 9×9×9 k-mesh, bands at 307 k-points): 12 s on 4 vCPUs (AMD EPYC).", "Together these used 6.3 vCPU-minutes."]}}